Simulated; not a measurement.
{"step": "CH* → C* + H*", "face": "Al₃Ta(110)", "about": "Part of a network of reactions for the thermal atomic layer deposition of Al3Ta on itself. The slab was cut from the crystal at rev-vdW-DF2's lattice (a = 3.846, c = 8.550 Å), and is 8.1 Å thick, with its lowest 57% of atoms held and Al outermost. In rev-vdW-DF2 it had the lowest surface energy of 23 endings of 9 low-index faces that aren't polar, each in its smallest cell, at chemical potentials midway between those of the film's equilibria with its two neighbouring solids. In rev-vdW-DF2's tests of this slab with Cl, CO and an adatom, a finer k-mesh than the energies' moved an energy of adsorption by up to 0.01 eV (0.7%), a wider cell (where the site was the same) by 0.01 eV (0.6%), and more held layers by 0.04 eV (2.3%), where the percentages are of those energies' mean size.", "method": "Plane-wave PAW DFT in our DFT code. rev-vdW-DF2 made the structures and vibrations, from starts that learned potentials proposed, and r²SCAN+rVV10, optB88-vdW and RPBE are single points on those structures. optB88-vdW is close kin to rev-vdW-DF2, so their agreement shows little, and RPBE has no dispersion, so it binds large fragments too weakly. A star marks what is adsorbed. Each fragment is alone in its cell on a clean face, where a film that grows is crowded and rough. Energies are electronic, with no zero-point energy unless they say so. The slab is Al66Ta18, with its lowest 48 atoms held, in a cell of 1.40 nm² by 22.5 Å, with a dipole correction. Its k-mesh is 2×2 shifted for structures and 3×3 for energies, which are extrapolated from a Gaussian smearing of 0.2 eV. Each energy had a search for lower electronic states. rev-vdW-DF2's also tested for a magnet, and the other methods have spin only where it found one. Wavenumbers are with the slab held still, so by the reduced mass the stretch of a bond to one of its atoms is too low, by up to about half where that atom is much the lighter. Reactants and products are each at their lowest found, and apart, from runs that aren't among those timed here. Atoms count as bonded within 1.22 times the sum of their covalent radii plus 0.1 Å, and hollows of different stacking aren't told apart.", "search": "The learned potential PET-MAD began 18 scans and 40 guesses with the bonds half made, and refined the lowest, which it also tried at 24 other places. Another learned potential climbed from 32 copies of the lowest tops. DFT tried 2 of the lowest paths, and a lower one may exist. Moves between sites and conformers are taken to be faster than the step. One calculator jumped between all these structures, which is the likely cause of any warning on its trajectory's energy.", "known_errors": ["Against 15 barriers of small molecules on Ru, Rh, Ir and NiAl, derived from measurements (three are those of functionals that match molecular beams, one of them RPBE), the mean absolute error was 0.41 eV (46% of the mean size) in rev-vdW-DF2, 0.50 (55%) in r²SCAN+rVV10, 0.35 (39%) in optB88-vdW and 0.16 (18%) in RPBE. On average rev-vdW-DF2 put the 7 from the gas 0.56 eV (77%) too low, the 5 splittings on the surface 0.29 eV (31%) too low and the 3 recombinations 0.28 eV (22%) too high. In rev-vdW-DF2, 29 differences between them of over 0.2 eV (0.87 on average) were 58% off, and 86% had the right sign. So rev-vdW-DF2 missed our pass mark (0.2 eV and 25%, with differences under 50% off and 85% right in sign). RPBE met it. Trends between faces are barely tested. No measured case had a halogen, a precursor or a large ligand, or was on Mo or a silicide.", "A random 162 steps were searched again on PET-MAD alone, about three times as hard and from another seed. In rev-vdW-DF2 its top was over 0.1 eV lower (about 14% of a typical barrier) in 24, and that much higher in 11. Only 10 of the lower ones were converged saddles that lead to the products, and those were at most 0.5 eV lower.", "As a test of the program alone, VASP made r²SCAN+rVV10 single points on the same structures for 1099 steps of smaller fragments without spin. Its barriers differed from our DFT code's by a mean 0.004 eV (0.6% of their mean size), and by at most 0.03."], "outcome": "The top is a saddle that was converged on DFT's forces, with a negative curvature along its mode. DFT relaxations from its two sides gave the structures before and after it. Those could stop at 0.05 eV/Å, so either may be a shelf and no true minimum.", "top_above_the_reactants_eV": {"rev-vdW-DF2": 1.82, "r²SCAN+rVV10": 1.91, "optB88-vdW": 1.85, "RPBE": 1.89, "range": "0.09 eV, 5% of their mean size (0.09 eV without RPBE)"}, "reaction_energy_eV": {"rev-vdW-DF2": 1.21, "r²SCAN+rVV10": 1.28, "optB88-vdW": 1.2, "RPBE": 1.27, "range": "0.08 eV, 6% of their mean size (0.08 eV without RPBE)", "signs": "agree"}, "rates": {"about": "By transition-state theory, at kT/h over the highest in free energy of the top and the two sides, with no tunnelling, diffusion or count of equivalent paths. Where two fragments meet, a constant is per site, and is to be multiplied by both coverages. The adsorbate's atoms vibrate harmonically on a rigid slab, with imaginary modes and those under 50 cm⁻¹ raised to that, which understates the entropy of what is loosely bound.", "°C": [200, 300, 400], "forward": {"rev-vdW-DF2_zero_point_change_to_the_top_eV": -0.16, "rev-vdW-DF2_prefactor_over_the_top_at_300_°C_per_s": "1.3e+13", "log10_rate_constant_per_s": {"rev-vdW-DF2": [-4.7, -1.5, 0.7], "r²SCAN+rVV10": [-5.7, -2.3, 0.0], "optB88-vdW": [-5.0, -1.8, 0.5], "RPBE": [-5.4, -2.1, 0.2], "range": [1.0, 0.8, 0.7], "range_without_RPBE": [1.0, 0.8, 0.7]}}, "backward": {"rev-vdW-DF2_zero_point_change_to_the_top_eV": -0.05, "rev-vdW-DF2_prefactor_over_the_top_at_300_°C_per_s": "1.5e+13", "log10_rate_constant_per_s": {"rev-vdW-DF2": [7.1, 8.2, 9.0], "r²SCAN+rVV10": [6.9, 8.0, 8.9], "optB88-vdW": [6.6, 7.8, 8.7], "RPBE": [7.0, 8.1, 8.9], "range": [0.5, 0.4, 0.3], "range_without_RPBE": [0.5, 0.4, 0.3]}}}, "in_rev-vdW-DF2": {"apart": {"CH*": "C to 2 Al and 1 Ta", "C*": "C to 3 Al and 1 Ta", "H*": "H to 2 Al"}, "along_the_path": {"before": {"eV_against_the_top_on_the_structures_mesh": -1.78, "parting_C1–H2_Å": 1.09, "bonded": "C to 2 Al and 1 Ta"}, "top": {"eV_against_the_top_on_the_structures_mesh": 0.0, "parting_C1–H2_Å": 1.86, "bonded": "C to 2 Al and 1 Ta; H to 1 Ta"}, "after": {"eV_against_the_top_on_the_structures_mesh": -0.67, "parting_C1–H2_Å": 3.62, "bonded": "C to 2 Al and 1 Ta; H to 2 Al"}}, "at_the_top": {"bonds_to_the_slab_Å": {"C1–Al(s)": [1.91, 1.92], "C1–Ta(s)": [2.06], "H2–Ta(s)": [1.9]}, "bader_charge_e": -2.44, "bader_charges_e": {"C1": -2.0, "H2": -0.44}, "work_function_eV": {"clean": 4.01, "with_it": 4.11}, "d_band_centre_of_the_bonded_atoms_when_clean_eV": 0.47, "largest_move_of_a_slab_atom_Å": 0.3, "wavenumbers_cm-1": "842i 261 455 490 629 1374", "structure_Å": "C1 0.00 0.00 0.62; H2 -0.05 -1.86 0.66; Ta(s) 0.00 -1.14 -1.09; Al(s) -1.54 1.05 0.18; Al(s) 1.55 1.04 0.18"}}, "run_times": ["a search for a fragment's poses with the learned potential PET-MAD (86 atoms): 104 s on 16 vCPUs (AMD EPYC).", "a search for a step's saddles with the learned potential PET-MAD (86 atoms): 529 s on 16 vCPUs (AMD EPYC).", "rev-vdW-DF2 search for a saddle and its ends in our DFT code, with the learned potential PET-MAD choosing the steps (86 atoms): 538 s on 16 vCPUs (AMD EPYC).", "rev-vdW-DF2 relaxation of a slab in our DFT code (84 atoms): 35 s on 16 vCPUs (AMD EPYC).", "rev-vdW-DF2 single point on a slab in our DFT code, with a search for lower electronic states, 3 runs (84 to 86 atoms): 15 to 180 s each on 16 vCPUs (AMD EPYC).", "r²SCAN+rVV10 single point on a slab in our DFT code, with a search for lower electronic states, 2 runs (84 to 86 atoms): 89 to 135 s each on 16 vCPUs (AMD EPYC).", "optB88-vdW single point on a slab in our DFT code, with a search for lower electronic states, 2 runs (84 to 86 atoms): 43 to 54 s each on 16 vCPUs (AMD EPYC).", "RPBE single point on a slab in our DFT code, with a search for lower electronic states, 2 runs (84 to 86 atoms): 25 to 64 s each on 16 vCPUs (AMD EPYC, Intel Xeon).", "searches for saddles and their ends with a learned potential, and not DFT (86 atoms): 16 s on one shared H100.", "rev-vdW-DF2 force constants of an adsorbate by finite differences in our DFT code (86 atoms): 343 s on 16 vCPUs (AMD EPYC)."]}